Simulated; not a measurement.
{"formula": "Pd", "space_group": "Fm-3m", "property": "orbital make-up of the electronic states", "method": {"name": "r²SCAN, with Löwdin's projections of the states", "program": "our DFT code", "known_error": "In our tests on 61 crystals, our DFT code and VASP agreed within 0.05 eV on a centre and 1 point on a share nine times in ten, but another choice of orbitals often changes a share by 10 to 60% of itself, and typically moves a centre by 0.1 eV, or by 0.3 for an early metal's d and 0.7 for a metal's p."}, "notes": ["Our DFT code projects the states on free atoms' orbitals, made orthogonal by Löwdin's method, and our own script averages over energy, so counts and shares are approximate.", "A shell's centre is the mean energy of the middle 80% of its filled states, over all its element's atoms, and its marks are the means around their 10% and 90% points. Its count includes its share of the bonds, so a formally empty shell has one too.", "Energies are from the Fermi level, and states are counted down to −12 eV. A shell may have gaps between its marks, so its centre is a mean and needn't be a level. Weight in a distant band can pull a mark far out, and the centre too.", "Densities of states are of both spins, and are converged to about 5%, except beside narrow peaks and in dips. Those at the Fermi level are averaged over about 0.1 eV, so beside a steep edge they take in its tail.", "The rest of the states lies in shells that aren't named, such as most elements' outer s, or in no orbital, as between the atoms. Most metals' empty p shells aren't projected on, so their neighbours' counts and shares take in part of that weight."], "caution": "The crystal's structure or ground state is in some doubt; see the notes after the results.", "values": {"filled_shells": {"Pd 4d": {"electrons_per_atom": 9.2, "centre_eV": -2.6, "lower_mark_eV": -4.7, "upper_mark_eV": -0.6}}, "states_at_the_fermi_level_per_eV_per_atom": 1.38, "mean_states_per_eV_per_atom_in_ranges_from_the_fermi_level": {"−1.5 to 0 eV": 1.78, "−0.3 to 0 eV": 1.44, "0 to 0.3 eV": 1.21, "0 to 1.5 eV": 0.47}, "shares_at_the_fermi_level_percent": {"Pd 4d": 95, "the rest": 5}, "states_at_the_fermi_level_per_eV_per_atom_of_its_element": {"Pd 4d": 1.3}}, "structure": {"cell": {"a": 3.912}, "sites": [["Pd", "4a", 0, 0, 0]], "relaxed_in": "r²SCAN", "starting_structure": "a calculated one from the Open Quantum Materials Database"}, "ground_state": {"method": "r²SCAN", "program": "our DFT code", "energy_above_hull_meV_per_atom": 0, "magnetic_order": "ferromagnetic"}, "notes_on_the_results": {"notes": ["Within 1.5 eV of the Fermi level the density of states, per eV and atom and averaged over about 0.1 eV, is highest (2.26) at −0.45 eV. Within 1.5 eV of the Fermi level it is lowest (0.21) at +0.75 eV.", "The remaining notes are on the crystal's structure and ground state.", "The crystal's relaxation began in space group R-3m with 1 atom in the primitive cell, and ended within 0.03 Å of the higher symmetry of space group Fm-3m.", "Learned potentials relaxed some other structures of this formula and put them higher, and DFT didn't calculate them, so one may still be lower.", "DFT often gives a metal weak moments that the real one lacks, so this one's may not be real."]}, "run_times": {"this_property": ["Our DFT code, r²SCAN single point with density of states (1 atom, 16×16×16 k-mesh, 29×29×29 k-mesh for the density of states, spin-polarised): 14 s on 4 vCPUs (AMD EPYC)."]}}